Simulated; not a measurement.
{"series": "Ions by the loss of Et from SiMeₙEt, in the gas", "what_changes": "the number of Me ligands, n", "about": "These values are gathered from the members' own records, and the series may have further members that aren't given here. A pair of members is compared in the methods that have both. The methods disagree on it if two put it in opposite orders, each by more than any stated margin, and it's otherwise too close to tell if one is within that margin. Signs are counted likewise. A percentage is null where the mean size is within the margin. Agreement between methods doesn't show that they're right.", "quantities": [{"quantity": "the threshold at 0 K of dissociative attachment, with the electron on what is lost, in eV", "methods_and_checks": ["A threshold is the least energy that an electron has to bring for the parts at rest, with no barrier or resonance calculated, and a negative one means that the step gives out energy. Single points in PySCF, in a triple-zeta basis with diffuse functions (quadruple zeta for CCSD(T)), on ωB97X-D3(BJ) structures, with a shared spin–orbit shift and, unless the value is vertical, zero-point energy. A member may never have been made. Each ion has the lowest form that any start reached. Other isomers weren't searched for, and may lie lower. Thresholds of attachment aren't checked against measurements."], "members": [{"member": "e⁻ + SiEt → Si + C2H5⁻", "ωB97M-V": 3.08, "PBE0-D3(BJ)": 3.16, "r²SCAN-D4": 3.06, "B2GP-PLYP-D3(BJ)": 3.07, "CCSD(T)": 3.0}, {"member": "e⁻ + SiMeEt → SiMe + C2H5⁻", "ωB97M-V": 3.29, "PBE0-D3(BJ)": 3.25, "r²SCAN-D4": 3.15, "B2GP-PLYP-D3(BJ)": 3.25, "CCSD(T)": 3.21}, {"member": "e⁻ + SiMe2Et → SiMe2 + C2H5⁻", "ωB97M-V": 2.63, "PBE0-D3(BJ)": 3.01, "r²SCAN-D4": 3.03, "B2GP-PLYP-D3(BJ)": 2.86, "CCSD(T)": 2.71}, {"member": "e⁻ + SiMe3Et → SiMe3 + C2H5⁻", "ωB97M-V": 4.08, "PBE0-D3(BJ)": 3.96, "r²SCAN-D4": 3.84, "B2GP-PLYP-D3(BJ)": 4.02, "CCSD(T)": 4.0}], "agreement": {"margin": 0.05, "all methods": {"on_each_member's_sign": {"agree": 4, "disagree": 0}, "on_each_pair's_order": {"agree": 5, "disagree": 0, "too_close_to_tell": 1}}, "PBE0-D3(BJ) against ωB97M-V": {"on_each_member's_sign": {"agree": 4, "disagree": 0}, "on_each_pair's_order": {"agree": 6, "disagree": 0}, "mean_difference": 0.075, "mean_absolute_difference_as_percent_of_the_mean_size": 4.7, "mean_absolute_difference_in_changes_between_members_as_percent_of_their_mean_size": 35.5}, "r²SCAN-D4 against ωB97M-V": {"on_each_member's_sign": {"agree": 4, "disagree": 0}, "on_each_pair's_order": {"agree": 5, "disagree": 0, "too_close_to_tell": 1}, "mean_difference": 0.0, "mean_absolute_difference_as_percent_of_the_mean_size": 6.1, "mean_absolute_difference_in_changes_between_members_as_percent_of_their_mean_size": 44.7}, "B2GP-PLYP-D3(BJ) against ωB97M-V": {"on_each_member's_sign": {"agree": 4, "disagree": 0}, "on_each_pair's_order": {"agree": 6, "disagree": 0}, "mean_difference": 0.03, "mean_absolute_difference_as_percent_of_the_mean_size": 2.6, "mean_absolute_difference_in_changes_between_members_as_percent_of_their_mean_size": 19.7}, "CCSD(T) against ωB97M-V": {"on_each_member's_sign": {"agree": 4, "disagree": 0}, "on_each_pair's_order": {"agree": 6, "disagree": 0}, "mean_difference": -0.04, "mean_absolute_difference_as_percent_of_the_mean_size": 2.4, "mean_absolute_difference_in_changes_between_members_as_percent_of_their_mean_size": 10.5}}}, {"quantity": "the threshold at 0 K of dissociative ionisation, in eV", "methods_and_checks": ["A threshold is the least energy that an electron has to bring for the parts at rest, with no barrier or resonance calculated, and a negative one means that the step gives out energy. Single points in PySCF, in a triple-zeta basis with diffuse functions (quadruple zeta for CCSD(T)), on ωB97X-D3(BJ) structures, with a shared spin–orbit shift and, unless the value is vertical, zero-point energy. A member may never have been made. Each ion has the lowest form that any start reached. Other isomers weren't searched for, and may lie lower. The check that follows covers only the members that are marked as within it. On 16 measured thresholds of dissociative ionisation (of halomethanes, three hydrides and three carbonyls), ωB97M-V is off by a mean of 0.25 eV (2.1%), which passes the limit of 3% that was set beforehand, as do its trends."], "members": [{"member": "e⁻ + SiEt → Si⁺ + C2H5 + 2 e⁻", "ωB97M-V": 10.73, "PBE0-D3(BJ)": 10.96, "r²SCAN-D4": 10.91, "B2GP-PLYP-D3(BJ)": 10.73, "CCSD(T)": 10.89}, {"member": "e⁻ + SiMeEt → SiMe⁺ + C2H5 + 2 e⁻", "ωB97M-V": 9.83, "PBE0-D3(BJ)": 9.96, "r²SCAN-D4": 9.88, "B2GP-PLYP-D3(BJ)": 9.86, "CCSD(T)": 10.0}, {"member": "e⁻ + SiMe2Et → SiMe2⁺ + C2H5 + 2 e⁻", "ωB97M-V": 10.13, "PBE0-D3(BJ)": 10.19, "r²SCAN-D4": 10.07, "B2GP-PLYP-D3(BJ)": 10.15, "CCSD(T)": 10.34}, {"member": "e⁻ + SiMe3Et → SiMe3⁺ + C2H5 + 2 e⁻", "ωB97M-V": 9.88, "PBE0-D3(BJ)": 9.81, "r²SCAN-D4": 9.7, "B2GP-PLYP-D3(BJ)": 9.84, "CCSD(T)": 10.03}], "agreement": {"margin": 0.05, "all methods": {"on_each_member's_sign": {"agree": 4, "disagree": 0}, "on_each_pair's_order": {"agree": 5, "disagree": 0, "too_close_to_tell": 1}}, "PBE0-D3(BJ) against ωB97M-V": {"on_each_member's_sign": {"agree": 4, "disagree": 0}, "on_each_pair's_order": {"agree": 5, "disagree": 0, "too_close_to_tell": 1}, "mean_difference": 0.0875, "mean_absolute_difference_as_percent_of_the_mean_size": 1.2, "mean_absolute_difference_in_changes_between_members_as_percent_of_their_mean_size": 32.9}, "r²SCAN-D4 against ωB97M-V": {"on_each_member's_sign": {"agree": 4, "disagree": 0}, "on_each_pair's_order": {"agree": 5, "disagree": 0, "too_close_to_tell": 1}, "mean_difference": -0.0025, "mean_absolute_difference_as_percent_of_the_mean_size": 1.2, "mean_absolute_difference_in_changes_between_members_as_percent_of_their_mean_size": 40.3}, "B2GP-PLYP-D3(BJ) against ωB97M-V": {"on_each_member's_sign": {"agree": 4, "disagree": 0}, "on_each_pair's_order": {"agree": 5, "disagree": 0, "too_close_to_tell": 1}, "mean_difference": 0.0025, "mean_absolute_difference_as_percent_of_the_mean_size": 0.2, "mean_absolute_difference_in_changes_between_members_as_percent_of_their_mean_size": 7.8}, "CCSD(T) against ωB97M-V": {"on_each_member's_sign": {"agree": 4, "disagree": 0}, "on_each_pair's_order": {"agree": 5, "disagree": 0, "too_close_to_tell": 1}, "mean_difference": 0.172, "mean_absolute_difference_as_percent_of_the_mean_size": 1.7, "mean_absolute_difference_in_changes_between_members_as_percent_of_their_mean_size": 6.4}}}, {"quantity": "the threshold at 0 K of dissociative attachment, with the electron on what remains, in eV", "methods_and_checks": ["A threshold is the least energy that an electron has to bring for the parts at rest, with no barrier or resonance calculated, and a negative one means that the step gives out energy. Single points in PySCF, in a triple-zeta basis with diffuse functions (quadruple zeta for CCSD(T)), on ωB97X-D3(BJ) structures, with a shared spin–orbit shift and, unless the value is vertical, zero-point energy. A member may never have been made. Each ion has the lowest form that any start reached. Other isomers weren't searched for, and may lie lower. Thresholds of attachment aren't checked against measurements."], "members": [{"member": "e⁻ + SiEt → Si⁻ + C2H5", "ωB97M-V": 1.56, "PBE0-D3(BJ)": 1.32, "r²SCAN-D4": 1.09, "B2GP-PLYP-D3(BJ)": 1.48, "CCSD(T)": 1.37}, {"member": "e⁻ + SiMeEt → SiMe⁻ + C2H5", "ωB97M-V": 2.34, "PBE0-D3(BJ)": 1.96, "r²SCAN-D4": 1.71, "B2GP-PLYP-D3(BJ)": 2.16, "CCSD(T)": 2.15}, {"member": "e⁻ + SiMe2Et → SiMe2⁻ + C2H5", "ωB97M-V": 2.06, "PBE0-D3(BJ)": 2.08, "r²SCAN-D4": 1.93, "B2GP-PLYP-D3(BJ)": 2.11, "CCSD(T)": 2.04}, {"member": "e⁻ + SiMe3Et → SiMe3⁻ + C2H5", "ωB97M-V": 2.91, "PBE0-D3(BJ)": 2.86, "r²SCAN-D4": 2.72, "B2GP-PLYP-D3(BJ)": 2.91, "CCSD(T)": 2.86}], "agreement": {"margin": 0.05, "all methods": {"on_each_member's_sign": {"agree": 4, "disagree": 0}, "on_each_pair's_order": {"agree": 5, "disagree": 1}}, "PBE0-D3(BJ) against ωB97M-V": {"on_each_member's_sign": {"agree": 4, "disagree": 0}, "on_each_pair's_order": {"agree": 5, "disagree": 1}, "mean_difference": -0.163, "mean_absolute_difference_as_percent_of_the_mean_size": 7.8, "mean_absolute_difference_in_changes_between_members_as_percent_of_their_mean_size": 32.1}, "r²SCAN-D4 against ωB97M-V": {"on_each_member's_sign": {"agree": 4, "disagree": 0}, "on_each_pair's_order": {"agree": 5, "disagree": 1}, "mean_difference": -0.355, "mean_absolute_difference_as_percent_of_the_mean_size": 16.0, "mean_absolute_difference_in_changes_between_members_as_percent_of_their_mean_size": 41.1}, "B2GP-PLYP-D3(BJ) against ωB97M-V": {"on_each_member's_sign": {"agree": 4, "disagree": 0}, "on_each_pair's_order": {"agree": 5, "disagree": 0, "too_close_to_tell": 1}, "mean_difference": -0.0525, "mean_absolute_difference_as_percent_of_the_mean_size": 3.5, "mean_absolute_difference_in_changes_between_members_as_percent_of_their_mean_size": 17.8}, "CCSD(T) against ωB97M-V": {"on_each_member's_sign": {"agree": 4, "disagree": 0}, "on_each_pair's_order": {"agree": 6, "disagree": 0}, "mean_difference": -0.113, "mean_absolute_difference_as_percent_of_the_mean_size": 5.1, "mean_absolute_difference_in_changes_between_members_as_percent_of_their_mean_size": 15.0}}}]}